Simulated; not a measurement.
{"film": "amorphous WO₃", "guest": "V", "charge": "+5", "method": "Plane-wave PAW DFT in our DFT code, at Γ, in fixed periodic cells with one added atom of the guest. Many starts were proposed by a learned potential, and r²SCAN found every structure here, with a cutoff of 330 eV, coarse grids and a held total spin. Energies are single points at those structures, with a free spin and the program's search for lower electronic states, in r²SCAN, r²SCAN+rVV10 and PBEsol at 570 eV, and in HSE06 and DD-PBE0 at 510 eV. (The cutoffs are smooth, and the program's warnings quote their upper ends, 10% higher.) Another method may prefer another site, spin or path than r²SCAN's. DD-PBE0 is PBE0 with 1/ε∞ of exact exchange, here 0.29. A full shell with a wide gap was tested for a magnetic state only in r²SCAN. There is no spin–orbit coupling, and no thermal or zero-point term. A cell's highest filled and lowest empty Kohn–Sham levels are given where they lie at the guest, shifted for its images, which can put them outside the gap.", "cells": "The film is modelled by 6 periodic cells, with no surface, which were chosen from 7 for a low energy and a wide gap. First the learned potential PET-MAD-S 1.6 quenched them from the melt at a median rate of about 70 K/ps, with springs to keep hot anions from pairing. r²SCAN, in an earlier build of our DFT code, then aged each by keeping whichever of over 100 local disturbances lowered it, and r²SCAN+rVV10 relaxed it to zero stress. The cells that are wide enough to use are open ones, with large voids and many terminal O. This record uses 2 of them.", "check_against_measurements": "This film and charge haven't been checked. In the method's main check, which it missed, singly charged ions' barriers in SiO₂ and As₂Se₃ were about a quarter too low. Six looser comparisons were from 56% too low to 31% too high, and four disputed or doubtful measurements were missed by factors of 2 to 9.", "known_errors": "Cells' barriers scatter by a median 21% of their mean. A missed chain leaves a barrier too high, and a missed site too low. Searched twice as hard from another seed, 11 barriers under 2.8 eV moved by a mean of 7% (37% at worst). Higher ones are usually too high: 11 moved by a mean of 12% (39% at worst), mostly downwards. The RPA, at r²SCAN's structures, differed from 113 full shells' barriers by a mean of 4%, and VASP's r²SCAN from 14 barriers by 1%. In cells four times as large, 9 barriers at charge +1 moved by a mean of 1.4%, and 3 other saddles weren't found again. Real films have rarer and deeper traps, and other defects, than a few small cells do.", "film_alone": {"atoms_in_a_cell": {"O": 81, "W": 27}, "density_g_per_cm3": 5.0, "gap_at_Γ_eV": {"r²SCAN": 2.71, "r²SCAN+rVV10": 2.71, "PBEsol": 2.35, "HSE06": 3.7, "DD-PBE0": 4.81}}, "definitions": "A cell's barrier is the highest top on the lowest chain of hops found that takes the guest from its lowest site to a site at least 10 Å away, and counts from the lowest site. The search, in r²SCAN, pulled the guest from the low sites in many directions, ran elastic bands between some of them, converged the saddles that mattered, and relaxed to both sides of each. The other methods were run only at the first site and r²SCAN's one or two highest tops, so they can miss their own highest. It's that atom's own barrier, with no field and no other defect. The charge is the whole cell's, and the barrier has no correction for its images. The film's strain energy is that of its atoms as they stand, with the guest taken away, over the untouched film. Its lasting change compares the last site with the first, each emptied and relaxed. Two of the film's atoms count as bonded up to 0.33 Å over their covalent radii's sum, unless both are Si, Ge, B or P and they share two or more N, O or C neighbours. A bond is listed as broken or made only if their distance also changes by over 0.5 Å, and a metal's contacts with metals, Si or Ge aren't listed.", "this_charge's_mean_energy_over_the_stablest_at_mid-gap_eV": {"r²SCAN": 0.0, "HSE06": 0.0}, "methods_spread_percent_of_r²SCAN's": 6, "methods_agree_on_the_cells'_order": true, "by_cell": {"cell 1": {"search": "634 pulls and 23 bands met 423 sites and 61 converged saddles, in 38,802 force calls, of which the last 5,049 gained little or nothing. It had gone on from a lower site that was found after it first ended.", "r²SCAN": {"lowest_site": {"film's_bonds_changed": {"broken": {"W–O": 29}, "made": {"W–O": 26}}, "neighbours_Å": "O 1.56, O 1.76, O 1.79, O 1.82", "guest's_Bader_charge_e": 2.3, "cell's_moment_μB": 0, "film's_strain_energy_eV": 7.48, "atoms_within_3.6_Å_of_the_guest_xyz": "O -0.74 0.48 1.29; O -1.03 0.21 -1.40; O 0.18 -1.77 0.19; O 1.71 0.61 0.13; W 3.09 0.95 1.32; W 0.75 -3.20 1.21; W -2.29 -0.56 -2.61; O -0.30 -2.31 2.68"}, "highest_top": {"distance_from_the_lowest_site_Å": 9.6, "film's_bonds_changed_since_then": {"broken": {"W–O": 6}, "made": {"W–O": 4}}, "neighbours_Å": "O 1.56, O 1.78, O 1.86, O 1.94, O 2.40, O 2.53", "guest's_Bader_charge_e": 2.26, "cell's_moment_μB": 0, "lowest_empty_level": {"over_the_film's_valence_edge_eV": 1.81, "share_on_the_guest": 0.44}, "film's_strain_energy_eV": 9.37, "atoms_within_3.6_Å_of_the_guest_xyz": "O 1.47 -0.28 0.46; O -1.36 -1.06 0.44; O -0.24 1.85 0.05; O -0.95 0.33 -1.66; O 0.68 -1.83 -1.39; O -0.06 0.94 2.35; W -2.78 -0.66 -0.87; W -0.65 2.27 -1.88; O -3.05 0.93 -0.13; W 0.09 2.93 1.84; O -2.03 -2.21 -1.94"}, "hops": [{"top_eV": 1.59, "neighbours_at_the_top_Å": "O 1.56, O 1.80, O 1.82, O 1.97, O 2.31", "next_site_eV": 0.89, "neighbours_there_Å": "O 1.56, O 1.74, O 1.81, O 1.84", "guest_moves_Å": 1.6, "film's_largest_move_Å": 1.5}, {"top_eV": 1.61, "neighbours_at_the_top_Å": "O 1.57, O 1.78, O 1.85, O 1.88, O 2.31", "next_site_eV": 0.11, "neighbours_there_Å": "O 1.56, O 1.78, O 1.80, O 1.81", "guest_moves_Å": 2.6, "film's_largest_move_Å": 3.1, "lesser_sites_passed": 4}, {"top_eV": 1.96, "neighbours_at_the_top_Å": "O 1.56, O 1.78, O 1.83, O 1.83", "next_site_eV": 1.3, "neighbours_there_Å": "O 1.56, O 1.76, O 1.78, O 1.88", "guest_moves_Å": 2.1, "film's_largest_move_Å": 1.5}, {"top_eV": 2.15, "top_is": "the highest point of a pull or a band, as no saddle converged", "neighbours_at_the_top_Å": "O 1.54, O 1.77, O 1.83, O 1.87", "next_site_eV": 0.61, "neighbours_there_Å": "O 1.55, O 1.74, O 1.82, O 1.85", "guest_moves_Å": 1.9, "film's_largest_move_Å": 2.2}, {"neighbours_at_the_top_Å": "O 1.56, O 1.78, O 1.86, O 1.94, O 2.40, O 2.53", "next_site_eV": 1.66, "neighbours_there_Å": "O 1.55, O 1.82, O 1.89, O 1.93, O 1.98", "guest_moves_Å": 4.0, "film's_largest_move_Å": 4.1, "lesser_sites_passed": 5}, {"top_eV": 2.35, "neighbours_at_the_top_Å": "O 1.54, O 1.87, O 1.96, O 2.00, O 2.06, O 2.37", "next_site_eV": 2.33, "neighbours_there_Å": "O 1.54, O 1.92, O 2.01, O 2.06, O 2.06, O 2.07", "guest_moves_Å": 0.6, "film's_largest_move_Å": 1.9}], "film's_bonds_changed_at_the_end": {"broken": {"W–O": 6}, "made": {"W–O": 6}}, "lasting_change_in_the_film_eV": 0.04}}, "cell 2": {"search": "388 pulls and 29 bands met 347 sites and 34 converged saddles, in 29,176 force calls, of which the last 1,655 gained little or nothing. It had gone on from a lower site that was found after it first ended.", "r²SCAN": {"lowest_site": {"film's_bonds_changed": {"broken": {"W–O": 38}, "made": {"W–O": 31}}, "neighbours_Å": "O 1.66, O 1.66, O 1.72, O 1.83", "guest's_Bader_charge_e": 2.31, "cell's_moment_μB": 0, "film's_strain_energy_eV": 8.19, "atoms_within_3.6_Å_of_the_guest_xyz": "O 1.34 0.16 -0.96; O -1.37 0.48 -0.81; O 0.17 0.89 1.46; O -0.32 -1.79 -0.15; O 0.44 2.79 -0.43; W -0.53 -2.46 -1.85; W 0.24 2.85 1.67; O -2.22 -1.67 -1.92; O -1.81 2.63 1.28; O 1.35 -2.36 -2.12"}, "highest_top": {"distance_from_the_lowest_site_Å": 10.0, "film's_bonds_changed_since_then": {"broken": {"W–O": 25}, "made": {"W–O": 21}}, "neighbours_Å": "O 1.55, O 1.73, O 1.77, O 2.39", "guest's_Bader_charge_e": 2.25, "cell's_moment_μB": 0, "lowest_empty_level": {"over_the_film's_valence_edge_eV": 0.87, "share_on_the_guest": 0.66}, "film's_strain_energy_eV": 10.8, "atoms_within_3.6_Å_of_the_guest_xyz": "O 1.39 -0.41 -0.55; O -1.14 -1.30 -0.11; O 0.11 1.17 1.32; O 0.76 -1.27 1.87; W -1.29 1.40 2.58; O -2.70 0.64 1.75"}, "hops": [{"top_eV": 4.13, "top_is": "the highest point of a pull or a band, as no saddle converged", "neighbours_at_the_top_Å": "O 1.57, O 1.73, O 1.83, O 1.88", "next_site_eV": 1.91, "neighbours_there_Å": "O 1.55, O 1.76, O 1.77, O 1.91", "guest_moves_Å": 3.2, "film's_largest_move_Å": 3.8, "lesser_sites_passed": 5}, {"top_eV": 4.3, "neighbours_at_the_top_Å": "O 1.55, O 1.70, O 1.84, O 2.18", "next_site_eV": 1.01, "neighbours_there_Å": "O 1.56, O 1.76, O 1.76, O 1.82", "guest_moves_Å": 0.9, "film's_largest_move_Å": 3.3, "lesser_sites_passed": 3}, {"top_eV": 4.42, "top_is": "the highest point of a pull or a band, as no saddle converged", "neighbours_at_the_top_Å": "O 1.57, O 1.79, O 1.83, O 2.07, O 2.18", "next_site_eV": 1.89, "neighbours_there_Å": "O 1.64, O 1.69, O 1.84, O 1.87, O 2.11", "guest_moves_Å": 5.6, "film's_largest_move_Å": 5.0, "lesser_sites_passed": 9}, {"top_eV": 4.16, "top_is": "the highest point of a pull or a band, as no saddle converged", "neighbours_at_the_top_Å": "O 1.63, O 1.65, O 1.86, O 2.16, O 2.40", "next_site_eV": 1.77, "neighbours_there_Å": "O 1.58, O 1.72, O 1.77, O 1.88", "guest_moves_Å": 1.3, "film's_largest_move_Å": 1.8}, {"top_eV": 3.78, "neighbours_at_the_top_Å": "O 1.63, O 1.72, O 1.73, O 1.82", "next_site_eV": 1.92, "neighbours_there_Å": "O 1.55, O 1.84, O 1.86, O 1.88, O 1.96", "guest_moves_Å": 3.8, "film's_largest_move_Å": 3.3, "lesser_sites_passed": 3}, {"top_is": "the highest point of a pull or a band, as no saddle converged", "neighbours_at_the_top_Å": "O 1.55, O 1.73, O 1.77, O 2.39", "next_site_eV": 3.27, "neighbours_there_Å": "O 1.55, O 1.78, O 1.80, O 1.90", "guest_moves_Å": 4.5, "film's_largest_move_Å": 3.7, "lesser_sites_passed": 1}], "film's_bonds_changed_at_the_end": {"broken": {"W–O": 25}, "made": {"W–O": 22}}, "lasting_change_in_the_film_eV": 3.43}}}, "doubts": ["Some of these results are doubtful; see the notes after them."], "notes_on_the_results": {"doubts": ["The highest top in cell 2 is the highest point of a pull or a band, as no saddle converged, so it's rough, and more often too high than too low.", "In cell 2 the guest leaves the film damaged, so a lower way probably exists, which may be a collective one.", "The search in cell 2 was still finding lower chains or sites near its end."]}, "run_times": ["further relaxations at one charge, in r²SCAN at the searches' cutoff, in our DFT code, 2 runs (109 atoms): 275 to 301 s each on one H100.", "a stretch of the search for hops, in r²SCAN at the searches' cutoff, in our DFT code, 10 runs (109 atoms): 385 to 1,980 s each on one H100.", "searches for saddles and their ends with a learned potential, and not DFT, 8 runs (109 atoms): 369 to 1,098 s each on one shared H100.", "relaxations of the film with the guest taken out, in r²SCAN at the searches' cutoff, in our DFT code, 4 runs (108 atoms): 830 to 1,497 s each on 4 vCPUs (AMD EPYC 9755).", "single points in r²SCAN, with the search for lower states, in our DFT code, 10 runs (108 to 109 atoms): 248 to 2,499 s each on 8 vCPUs (AMD EPYC 9755).", "bands that could complete a lower chain, in r²SCAN at the searches' cutoff, in our DFT code, 3 runs (109 atoms): 30 to 106 s each on one H100.", "single points in r²SCAN, then r²SCAN+rVV10, then PBEsol, with the search for lower states, in our DFT code, 5 runs (109 atoms): 315 to 742 s each on 8 vCPUs (AMD EPYC 9755).", "single points in HSE06, then DD-PBE0, with the search for lower states, in our DFT code, 4 runs (109 atoms): 22 to 28 s each on one H100.", "single points in HSE06, then DD-PBE0, with the search for lower states, in our DFT code (109 atoms): 1,642 s on 16 vCPUs (AMD EPYC)."]}